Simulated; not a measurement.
{"formula": "Ba2RuO5(OH)", "space_group": "Cm", "property": "effective masses", "method": {"name": "r²SCAN without spin–orbit coupling or phonons, as the bare bands' conductivity masses, averaged over each edge's carriers at 300 K", "program": "The DFT code and BoltzTraP2 26.3.1"}, "notes": ["A carrier's mass is the harmonic mean over directions.", "The distance to the next band is the least at one k-point, among the states within 0.1 eV of the edge.", "The moments are held in their order, which a real crystal may have lost at 300 K. Another order, even of nearly the same energy, can halve or double a heavy mass.", "Values are capped at 50 mₑ. A heavier mass is only rough, and the interpolation's noise can make it far too light.", "The remaining notes are on the crystal's structure and ground state.", "r²SCAN can choose the wrong magnetic order, or give one to a crystal that really has none."], "caution": "Some of these results are doubtful; see the notes after them.", "structure": {"cell": {"a": 8.009, "b": 8.941, "c": 5.482, "beta": 133.36}, "sites": [["Ba", "4b", 0, 0.2383, 0], ["Ru", "2a", 0.4962, 0, 0.4972], ["O", "2a", 0.2482, 0, 0.4412], ["O", "2a", 0.3758, 0, 0.0773], ["O", "2a", 0.7207, 0, 0.9507], ["O", "2a", 0.819, 0, 0.6008], ["O", "4b", 0.003, 0.2877, 0.498], ["H", "2a", 0.8191, 0, 0.4242]], "relaxed_in": "r²SCAN", "starting_structure": "a calculated one from the Alexandria database"}, "values": {"electron_mass_mₑ": 4.1, "electron_masses_by_direction_mₑ": {"at 2° from c": 3.5, "along b": 3.8, "at 2° from the normal to the bc plane": 5.6}, "electron_density_of_states_mass_mₑ": 4.1, "effective_density_of_conduction_states_at_300_K_per_cm3": 2.1e+20, "distance_to_the_next_conduction_band_of_its_spin_eV": 0.29, "hole_mass_mₑ": 10, "hole_masses_by_direction_mₑ": {"along b": 5.8, "at 4° from the normal to the ab plane": 8.4, "at 4° from a": "over 50"}, "hole_density_of_states_mass_mₑ": 11, "effective_density_of_valence_states_at_300_K_per_cm3": 9.3e+20, "distance_to_the_next_valence_band_of_its_spin_eV": 0.84}, "ground_state": {"method": "r²SCAN", "program": "dft", "energy_above_hull_meV_per_atom": 29, "magnetic_order": "antiferromagnetic"}, "notes_on_the_results": {"notes": ["Holes: 5.79 mₑ along b, 8.40 at 4° from the normal to the ab plane and 210 at 4° from a, with a harmonic mean of 10.1. Their density-of-states mass, with all bands and valleys, is 11.1 mₑ. At the edge's own wavevector, the next band of its spin lies 0.99 eV lower. Among the states within 0.1 eV of the edge, that vertical distance falls to about 0.84 eV.", "The gap of these bands, 0.25 eV, is well under HSE06's, 1.41, but HSE06 can overstate the gaps of such compounds, so either may be the nearer.", "The real crystal may be a metal, without these band edges.", "The magnetic cell is twice as large as the crystal's primitive cell. That folds the bands, so the next band can be the same one, brought from another wavevector.", "The remaining notes are on the crystal's structure and ground state.", "Without a U, the gap in r²SCAN of a compound with moments on an open d shell can be several times too narrow.", "The ground state leaves out spin–orbit coupling, which is strong on Ru, and can change or remove the moments, and with them the order and any gap."], "on_the_method": {"known_error": "We have no test on magnets or on bands as narrow as its electrons' and holes', whose masses depend strongly on the functional, and whose real carriers often hop as small polarons."}}, "run_times": {"this_property": ["r²SCAN single point with band energies, 5 runs (20 atoms, 300 k-points, spin-polarised): from 59 s (bands at 57 k-points) to 4.5 min (bands at 320 k-points) on 16 vCPUs (Intel Xeon), summing to 12 min.", "BoltzTraP2, band interpolation and Boltzmann transport (20 atoms, 6 bands, 225 irreducible k-points): 4 s on 4 vCPUs (Intel Xeon).", "Together these used 3.3 vCPU-hours."]}}